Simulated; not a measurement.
{"formula": "Rb4SnGeSe6", "space_group": "P1", "property": "electric field gradients and quadrupole couplings", "method": {"name": "r²SCAN+rVV10", "program": "dft", "known_error": "In our tests on 74 crystals, 83 quadrupole couplings of various elements lay typically 10% from the measured ones, and within 25% four times in five, though small ones can be far off."}, "notes": ["The gradients are for atoms at rest. Vzz is the tensor's principal value of largest size. A coupling is the size of eQVzz/h, for the isotope's tabulated quadrupole moment Q (Stone, IAEA, INDC(NDS)-0833, 2021). A site's number counts its element's sites in the structure's order.", "Spin–orbit coupling is left out, which can move the gradients at and beside Sn. In our tests it moved some heavy elements' by next to nothing, and Bi's in Bi₂Se₃ by over half.", "The remaining notes are on the crystal's structure and ground state.", "The gap in r²SCAN+rVV10 is typically 20 to 30% too narrow, by our tests."], "caution": "Some of these results are doubtful; see the notes after them.", "values": {"sites": {"Rb1": {"Vzz_1e21_V_per_m2": 2.55, "asymmetry": 0.45, "Vzz_axis": "at 39° to its shortest bond (to Se)", "isotope": "87Rb", "quadrupole_coupling_size_MHz": 8.22, "highest_NQR_line_MHz": 4.25}, "Rb2": {"Vzz_1e21_V_per_m2": 3.01, "asymmetry": 0.24, "Vzz_axis": "at 56° to its shortest bond (to Se)", "isotope": "87Rb", "quadrupole_coupling_size_MHz": 9.7, "highest_NQR_line_MHz": 4.9}, "Rb3": {"Vzz_1e21_V_per_m2": 3.14, "asymmetry": 0.68, "Vzz_axis": "at 53° to its shortest bond (to Se)", "isotope": "87Rb", "quadrupole_coupling_size_MHz": 10.1, "highest_NQR_line_MHz": 5.44}, "Rb4": {"Vzz_1e21_V_per_m2": 2.4, "asymmetry": 0.97, "Vzz_axis": "at 48° to its shortest bond (to Se)", "isotope": "87Rb", "quadrupole_coupling_size_MHz": 7.76, "highest_NQR_line_MHz": 4.45}, "Sn": {"Vzz_1e21_V_per_m2": -12.1, "asymmetry": 0.92}, "Ge": {"Vzz_1e21_V_per_m2": -8.19, "asymmetry": 0.82, "isotope": "73Ge", "quadrupole_coupling_size_MHz": 38.8, "highest_NQR_line_MHz": 6.1}, "Se1": {"Vzz_1e21_V_per_m2": 39.5, "asymmetry": 0.12}, "Se2": {"Vzz_1e21_V_per_m2": -31.8, "asymmetry": 0.45}, "Se3": {"Vzz_1e21_V_per_m2": 40.5, "asymmetry": 0.07}, "Se4": {"Vzz_1e21_V_per_m2": 38.5, "asymmetry": 0.09}, "Se5": {"Vzz_1e21_V_per_m2": -32.2, "asymmetry": 0.49}, "Se6": {"Vzz_1e21_V_per_m2": 37.3, "asymmetry": 0.15}}}, "structure": {"cell": {"a": 7.112, "b": 7.728, "c": 8.898, "alpha": 73.6, "beta": 70.81, "gamma": 65.87}, "sites": [["Rb", "1a", 0, 0, 0], ["Rb", "1a", 0.1789, 0.3972, 0.2557], ["Rb", "1a", 0.4342, 0.745, 0.4446], ["Rb", "1a", 0.7364, 0.6592, 0.8147], ["Sn", "1a", 0.7192, 0.1441, 0.4416], ["Ge", "1a", 0.4486, 0.2613, 0.819], ["Se", "1a", 0.25, 0.5758, 0.8504], ["Se", "1a", 0.3448, 0.1653, 0.6249], ["Se", "1a", 0.4667, 0.0232, 0.0443], ["Se", "1a", 0.7047, 0.398, 0.1997], ["Se", "1a", 0.803, 0.2496, 0.6587], ["Se", "1a", 0.9297, 0.8066, 0.4078]], "relaxed_in": "r²SCAN+rVV10", "starting_structure": "a calculated one from the Open Quantum Materials Database"}, "ground_state": {"method": "r²SCAN+rVV10", "program": "dft", "energy_above_hull_meV_per_atom": 2, "magnetic_order": "none"}, "notes_on_the_results": {"notes": ["Where the asymmetry is near 1, Vzz's sign and axis say little."]}, "run_times": {"this_property": ["r²SCAN+rVV10 single point with electric field gradients (12 atoms, 120 k-points): 16 s on 16 vCPUs (AMD EPYC)."]}}